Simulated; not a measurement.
{"film": "amorphous In–Ga–Zn oxide (In:Ga:Zn = 1:4:1)", "defect": "a proton", "series": "Protons in whole cells of amorphous In–Ga–Zn oxides, from film to film", "method": "Plane-wave PAW DFT in our DFT code, at the one k-point (¼, ¼, ¼) and at the film's own fixed lattice. r²SCAN found the structures, with the middle of a smooth cutoff at 330 eV in the searches and then at 540 eV. HSE06, DD-PBE0 and HISS are single points at those structures, at 510 eV. DD-PBE0 has 1/ε∞ = 0.294 of exact exchange, by the film's calculated ε∞, and HISS is a double range-separated hybrid. An even number of electrons was relaxed without spin, and then tested for a lower magnetic state in r²SCAN, but not in the hybrids. \"HSE06, relaxed\" has each structure converged again in HSE06. The search alone was at the k-point (½, ½, ½). A site is named by the metals about its O in the perfect film. The proton was relaxed from three starts on every O, and from more on the lower ones, with no anneal of the film. The hydride was relaxed in holes throughout the cell, and again about the lowest. A minimum or a hop wasn't kept if its atoms that move over 0.5 Å are 20 or more, and form a chain across the cell, and so join their own images. A glass can relax for good when it's disturbed. So at low or limiting minima the defect was undone and the film relaxed, and any gain of over 0.05 eV was added back there, and at each minimum that is nearer to that film than to the first. That test can miss a gain, so a low site may still owe some of its depth to one. It can also find a gain that a form hadn't taken, which puts that form too high. At −1, H was also searched throughout the cell as a hydroxyl beside two electrons that metals trap, mostly by drawing two metals together as the O between them made way. That search was at (¼, ¼, ¼), and passed over any form whose undoing left the glass itself lower. Each such form has its own correction for images. It had no hops, so how fast it arises is unknown. The table's energies are r²SCAN single points at 540 eV on the search's structures. An O's lowest minimum may also be one that the search for hops came upon, and the low sites were searched hardest. The cell's lowest were relaxed again at 540 eV. A linear fit of ours, of the hybrids' energies to interatomic distances, then picked any further minima of charge +1 that a hybrid might put under the lowest, and up to three of those were converged too. One was passed over if it lay in another relaxed film, or if its own or a neighbour's undoing showed a gain in r²SCAN, or by that fit one of over half its depth in a hybrid. No value is the fit's. A formation energy has the Fermi level at the same method's conduction edge, with the atoms at rest, counts O from ½O₂ and H from ½H₂, and has Kumagai and Oba's correction for a charge's images, as the mean over the cell's converged structures at that charge. The level is the Fermi level at which the lowest forms that were found at the two charges tie, wherever they lie in the cell. It's counted from that edge, so one in the gap is negative. Lengths, charges and harmonic wavenumbers are r²SCAN's. In, Ga and Zn count as bonded to O within 2.65, 2.35 and 2.5 Å, and to H within 2.45, 2.2 and 2.25. A bond to O is broken or made if it passes that by 0.15 Å on both sides.", "film's_making": "The film is modelled by 8 cubic, periodic and stoichiometric cells of 174 atoms, with no surface and no hydrogen of their own. A learned potential cooled each from a melt, at 10 K/ps from 1,900 to 700 K, at no pressure. r²SCAN relaxed the cells to zero pressure, though a cube keeps a shear stress of about 1 GPa, and aged them: it put a vacancy (neutral, and +2) or a proton at each O, or a hydride beside each metal atom, relaxed, undid that and relaxed again, and kept any form that was over 0.04 eV lower with no O–O or metal–metal bond. A wider search can still find lower ones. A sputtered or ALD film isn't made so, and its structure may differ.", "known_errors": "In six cells of different compositions, r²SCAN's search for the proton went on with more starts at every O and about 70% more hops, which lowered the lowest site in one, by 0.06 eV. An anneal by a learned potential, of 32 ps at up to 900 K, then led to a deeper site in two, by 0.12 and 0.18 eV (9 and 15% of the long-range barrier), or in all six, by up to 0.5, if changes that span the cell count. None of those cells was of lowered density. Some of a site's depth in a hybrid may be a gain of the film's that r²SCAN lacks. The remaining tests were of defects at single sites in such films. Forms in five compositions were relaxed again in cells eight times as large, in r²SCAN at the lower cutoff and with no new search. Some bare vacancies then gave their electrons to the band, and fell by 0.4 to 1.5 eV (30% of r²SCAN's gap or more), so the small cell can hold forms that a film wouldn't. They were all three neutral ones whose filled level lay within 0.3 eV of the conduction edge, three of 13 from there to 0.7, and seven of nine at +1 within 0.6, but none of 13 deeper forms. With electrons kept at the defect, 39 levels moved by 0.05 eV (root mean square; 4% of that gap), and 81 formation energies by 0.06, but 20 others, in which more than five atoms move over 0.5 Å, by 0.18 (15%). At the same structures, 16 r²SCAN levels differed in VASP by 0.04 eV, and 40 formation energies by 0.07 (root mean squares; 3 and 5% of the gap). From each method's conduction edge, 29 levels lay on average 0.57 eV higher in r²SCAN than in the RPA with G₀W₀'s edge, and 0.40 higher in HSE06 (19 and 14% of G₀W₀'s gap). DD-PBE0's and HISS's differed from the RPA's by 2 and 5% of it (root mean squares), though their gaps are 17% wider. Those tests were made before the hydroxyl was searched at −1. With about twice the starts its energy stayed within 0.05 eV at 17 of 24 sites, fell at six, by up to 0.3 eV (about 25% of r²SCAN's gap), and rose at one, by 0.4. A site then also starts from the whole cell's other minima, which lowered about one in eight, by a median of 0.3 eV and up to 1.2. Others may be missed by as much. In cells eight times as large, 20 forms with two electrons trapped beside one H were relaxed again too. Five of the nine whose filled level lay over r²SCAN's conduction edge or within 0.3 eV of it gave them to the band, but none of 11 deeper ones. With their electrons kept, their levels moved by 0.05 eV (root mean square; 3% of r²SCAN's gap). With the hydroxyl, 13 r²SCAN levels differed in VASP by 0.02 eV (2% of the gap), and 11 lay on average 0.57 eV over the RPA's, HSE06's 0.36 over, DD-PBE0's 0.04 under and HISS's 0.06 over (19, 12, 1 and 2% of G₀W₀'s gap). The correction for images puts its whole charge at the H, which by a model of two point charges lowers its level by about 0.02 eV.", "lab_check": "We found no measured thermodynamic level or formation energy of this defect in an amorphous film, so those and their trends with composition are unchecked. r²SCAN and HSE06 make H a shallow donor in crystalline ZnO, In₂O₃ and β-Ga₂O₃, as H or muonium is observed to be, while DD-PBE0 and HISS put its (+1/−1) level 0.3 eV under β-Ga₂O₃'s conduction edge. In dense amorphous InGaZnO₄ each method makes the lowest H⁺ stabler than the lowest H⁻ up to the conduction edge, in all eight cells, and in HSE06 no neutral atom was stable at any of 58 sites, as measured carriers and muons imply. A hydroxyl beside two trapped electrons, which was searched after that check, is stabler than the cell's lowest H⁺ at the edge in one of them in DD-PBE0 and HISS, and in none in r²SCAN or HSE06. With no bar set, H⁻'s filled level there (at the 50 or so sites where it stood out from the valence band) was on average 27% shallower in HSE06 than a measured state that grows with H but may be OH's, and 3 to 6% deeper in HISS and DD-PBE0. Five of hydrogen's harmonic wavenumbers in crystalline ZnO and In₂O₃ were 5.3% from measured ones in r²SCAN (root mean square, with the stretches' anharmonicity taken out), which just misses our bar of 5%. HSE06's gap of amorphous InGaZnO₄ is 21% under measured ones, and DD-PBE0's and HISS's are 8 to 9% over.", "cell": {"name": "cell 3", "atoms": "In12 Ga48 Zn12 O102", "side_Å": 12.95, "film's_density_g/cm³": 5.53, "defects_per_cm³": "5e+20"}, "table_in_r²SCAN": {"columns": "the O and its metals; and at its lowest minimum, H's distances to that O and to the next in Å, the furthest move of an atom of the film in Å, and the energy. Energies are in eV, over the table's lowest.", "rows": ["72 Ga3 0.981 2.13 0.6 1.05", "73 InGaZn2 0.969 2.59 0.8 0.69", "74 InGaZn 1.002 1.68 0.3 0.65", "75 InGa2 0.976 2.27 0.4 1.34", "76 Ga2Zn2 0.982 1.94 0.9 0.59", "77 Ga3 0.999 1.59 1.3 0.74", "78 InGa2 0.993 1.95 0.4 1.11", "79 InGaZn2 1.022 1.55 0.4 0.71", "80 Ga3Zn 1.050 1.41 0.7 0.80", "81 InGa3 0.998 1.61 0.4 0.84", "82 InZn2 0.979 2.15 0.2 0.37", "83 InGa2 1.016 1.62 0.7 0.72", "84 Ga3 1.035 1.51 0.6 1.01", "85 InGa2 0.998 1.66 0.6 0.24", "86 Ga3 1.056 1.45 1.1 0.16", "87 InGaZn2 0.974 1.73 0.4 0.77", "88 Ga3 1.036 1.52 0.9 0.73", "89 In2Ga 1.002 1.71 0.4 0.70", "90 InGa2 0.975 1.85 0.8 0.61", "91 InGa2 0.978 2.11 0.2 0.94", "92 Ga2Zn 0.990 1.92 0.3 1.26", "93 Ga3 0.981 2.20 0.3 1.31", "94 InGaZn 0.978 2.19 0.2 0.90", "95 Ga3Zn 0.992 1.82 1.2 0.62", "96 Ga3Zn 1.036 1.49 1.1 0.11", "97 In2Ga 0.971 2.65 0.3 0.89", "98 In2GaZn 0.979 2.19 1.9 0.97", "99 Ga3 0.982 2.09 0.2 1.52", "100 Ga2Zn 0.991 1.73 0.5 0.91", "101 Ga3 0.971 2.21 0.8 1.01", "102 InGaZn 0.977 2.12 0.2 0.48", "103 Ga3 0.975 2.35 0.6 1.00", "104 Ga3 1.028 1.55 0.5 0.97", "105 Ga3 1.031 1.55 0.6 0.45", "106 InGa2 0.979 2.14 0.3 0.69", "107 Ga3 0.979 2.12 0.5 0.99", "108 Ga2Zn 0.991 1.83 1.2 0.33", "109 InGaZn 1.033 1.51 0.2 0.52", "110 Ga2Zn2 1.019 1.55 0.7 0.92", "111 Ga2Zn 0.971 1.98 0.3 1.04", "112 InGa2 0.971 2.07 0.9 0.76", "113 Ga3 1.019 1.63 0.6 1.34", "114 Ga2Zn 0.978 2.38 0.3 0.81", "115 In2Ga 0.971 2.29 0.7 0.76", "116 Ga3 0.989 1.75 0.8 0.43", "117 In2Ga2 0.982 1.92 0.5 0.26", "118 Ga2Zn 0.995 1.68 1.0 0.89", "119 Ga3 0.975 2.02 0.8 0.59", "120 InGa2 0.970 2.10 1.1 0.38", "121 In2GaZn 1.017 1.50 0.9 0.62", "122 InGaZn 0.975 2.05 0.7 0.65", "123 InGa2Zn 0.981 2.02 1.5 0.53", "125 InGa2 0.995 1.67 0.7 0.85", "126 Ga2Zn 1.011 1.68 0.4 0.63", "127 InGa2 1.017 1.49 1.2 1.11", "128 InGa2 0.988 1.77 1.1 0.59", "129 InGa3 1.004 1.57 0.6 1.05", "130 InGa2 0.981 1.97 0.6 0.62", "131 Ga2Zn 0.975 2.30 0.2 0.90", "132 GaZn2 0.984 1.72 0.7 0.70", "133 In2Ga 0.989 1.92 0.3 0.32", "134 InGaZn 0.966 2.23 0.5 0.39", "135 InGa2Zn 0.974 2.15 0.5 1.86", "136 Ga2Zn 0.965 2.21 1.1 0.67", "137 InGa2 1.002 1.76 0.6 0.59", "138 In2Ga2 0.993 1.65 0.7 0.88", "139 Ga3 1.025 1.47 0.3 0.93", "140 InGa2 0.971 2.63 0.9 1.33", "141 Ga2Zn 1.017 1.69 0.4 1.00", "142 InGa2 1.028 1.67 0.6 1.02", "143 InGa2 0.980 1.99 0.5 1.07", "144 Ga2Zn 1.021 1.74 0.5 0.93", "145 InGa2 0.975 2.37 0.6 0.63", "146 In2Ga 0.981 2.06 0.3 0.55", "147 InGa2Zn 0.979 1.67 0.5 1.02", "148 Ga2Zn 1.017 1.53 1.3 0.76", "149 Ga3 0.979 1.86 0.2 0.44", "150 GaZn2 0.974 2.08 0.4 0.62", "151 In2Ga2 1.010 1.59 0.3 1.17", "152 GaZn2 0.991 1.87 0.3 0.45", "153 Ga3 0.998 1.62 0.5 0.84", "154 Ga2Zn 1.036 1.52 0.3 0.65", "155 InGa2 0.973 2.27 0.3 1.32", "156 Ga3 1.036 1.48 1.2 0.12", "157 InGa2 0.980 1.93 1.0 0.68", "158 InGa2 0.985 2.15 0.9 0.63", "159 InGaZn 0.970 2.62 0.2 0.68", "160 Ga2Zn 1.034 1.51 0.5 0.63", "161 InGa2 0.973 2.07 0.2 0.52", "162 Ga3 0.972 2.22 0.7 0.96", "163 InGa2 0.984 1.85 1.2 0.00", "164 InGa2 0.991 1.81 0.3 0.55", "165 Ga2Zn 1.019 1.53 0.3 0.97", "166 Ga2Zn 1.002 1.63 0.9 1.04", "167 Ga3 0.997 1.72 0.3 0.82", "168 InGa2 0.974 2.01 0.8 0.48", "169 Ga2Zn 0.997 1.74 0.8 0.92", "170 Ga3 0.970 2.33 0.5 0.63", "171 InGa2 0.977 2.01 0.4 1.21", "172 InGa2 1.022 1.52 0.3 0.45", "173 Ga3 0.973 2.27 0.5 0.82"], "mean_eV": 0.77, "standard_deviation_eV": 0.31, "mean_by_metals_eV": {"Ga3Zn": "0.51 at 3 sites", "GaZn2": "0.59 at 3 sites", "InGaZn": "0.61 at 7 sites", "In2Ga": "0.65 at 5 sites", "InGaZn2": "0.72 at 3 sites", "InGa2": "0.76 at 27 sites", "In2Ga2": "0.77 at 3 sites", "Ga3": "0.82 at 23 sites", "Ga2Zn": "0.84 at 17 sites", "InGa2Zn": "1.13 at 3 sites"}}, "O_on_which_no_minimum_was_kept": {"InGa2Zn": 1}, "cell's_gap_eV": {"r²SCAN": 1.98, "HSE06": 3.14, "DD-PBE0": 4.28, "HISS": 4.07, "HSE06, relaxed": 3.17}, "lowest_at_charge_+1": [{"site": "O 163 (InGa2)", "its_metals_in_the_perfect_film_(and_how_many_O_each_has)": "Ga at 1.85 Å (5 O), Ga at 1.87 Å (4 O), In at 2.27 Å (6 O)", "hydrogen_is": "a hydroxyl", "hydrogen": [{"nearest_O_Å": 0.984, "next_O_Å": 1.85, "between_those_O_Å": 2.82, "nearest_O's_metals": "Ga at 1.96 Å (4 O), Ga at 1.97 Å (5 O)", "Bader_charge_e": 0.62}], "H's_wavenumbers_cm⁻¹": [3365, 1254, 677], "film's_change": {"furthest_move": "Ga by 1.16 Å", "move_over_0.5_Å": "1 Ga and 2 O", "bonds_broken": "2 In–O and 1 Ga–O", "bonds_made": "2 Ga–O and 1 Zn–O"}, "atoms_within_3.5_Å_xyz": "H 0.00 0.00 0.00; O 0.37 -0.86 -0.30; O -0.53 1.75 0.26; O 0.04 0.03 2.30; Ga 2.13 -0.33 -1.00; Ga -0.93 -2.19 0.36; O -2.43 -0.99 0.17; Ga -1.52 1.38 1.89; O 2.53 1.23 -0.15; Ga -1.32 2.45 -1.27; In 1.27 2.70 0.73; O -1.34 -1.02 -2.59; Ga -2.79 -0.51 -1.57; Zn 0.11 0.15 -3.27; O -0.06 2.02 -2.63; O 2.96 -1.79 -0.20; O 2.05 -0.12 -2.83; O -2.72 1.33 -1.75", "formation_energy_eV": {"r²SCAN": -0.67, "HSE06": -0.38, "DD-PBE0": 0.12, "HISS": 0.1, "HSE06, relaxed": -0.36}}, {"site": "O 163 (InGa2)", "its_metals_in_the_perfect_film_(and_how_many_O_each_has)": "Ga at 1.85 Å (5 O), Ga at 1.87 Å (4 O), In at 2.27 Å (6 O)", "hydrogen_is": "a hydroxyl", "hydrogen": [{"nearest_O_Å": 0.998, "next_O_Å": 1.65, "between_those_O_Å": 2.58, "nearest_O's_metals": "Ga at 1.96 Å (5 O), Ga at 1.99 Å (4 O)", "Bader_charge_e": 0.63}], "H's_wavenumbers_cm⁻¹": [3090, 1286, 704], "film's_change": {"furthest_move": "Ga by 1.17 Å", "move_over_0.5_Å": "1 Ga and 1 O", "bonds_broken": "1 In–O and 1 Ga–O", "bonds_made": "2 Ga–O and 1 Zn–O"}, "atoms_within_3.5_Å_xyz": "H 0.00 0.00 0.00; O 0.16 -0.65 -0.74; O -0.27 0.39 1.58; Ga -1.28 -1.92 -0.35; O -0.87 2.17 -0.40; Ga 1.80 -0.02 -1.68; O 2.20 1.54 -0.83; Ga -1.87 1.74 1.18; In 1.71 -2.21 0.85; O -2.78 -0.72 -0.54; Ga 1.26 0.80 2.57; Ga -1.30 -0.83 2.55; O 2.39 -0.54 1.92; In 0.95 3.03 0.03; O -1.83 -2.18 1.43; O 2.70 -1.46 -0.92; O 0.11 -3.31 0.08; O -2.78 0.35 2.08", "formation_energy_eV": {"r²SCAN": -0.65, "HSE06": -0.38, "DD-PBE0": 0.11, "HISS": 0.09, "HSE06, relaxed": -0.36}}, {"site": "O 163 (InGa2)", "its_metals_in_the_perfect_film_(and_how_many_O_each_has)": "Ga at 1.85 Å (5 O), Ga at 1.87 Å (4 O), In at 2.27 Å (6 O)", "hydrogen_is": "a hydroxyl", "hydrogen": [{"nearest_O_Å": 1.001, "next_O_Å": 1.62, "between_those_O_Å": 2.56, "nearest_O's_metals": "Ga at 1.97 Å (5 O), Ga at 2.01 Å (4 O), In at 2.58 Å (6 O)", "Bader_charge_e": 0.63}], "H's_wavenumbers_cm⁻¹": [3046, 1274, 770], "film's_change": {"furthest_move": "O by 0.31 Å"}, "atoms_within_3.5_Å_xyz": "H 0.00 0.00 0.00; O 0.17 -0.65 -0.74; O -0.32 0.41 1.53; Ga -1.36 -1.86 -0.43; O -0.90 2.21 -0.48; Ga 1.78 0.03 -1.72; Ga -1.86 1.67 1.09; In 1.65 -2.15 0.76; O 2.16 1.59 -0.87; Ga 1.21 0.84 2.54; O -2.81 -0.61 -0.60; Ga -1.35 -0.83 2.52; O 2.33 -0.49 1.86; O -1.89 -2.13 1.35; O 2.70 -1.40 -0.96; In 0.90 3.08 -0.02; O 0.03 -3.28 0.02; O 0.35 -2.26 2.63; O 1.96 2.30 1.76", "formation_energy_eV": {"r²SCAN": -0.61, "HSE06": -0.41, "DD-PBE0": 0.05, "HISS": -0.08, "HSE06, relaxed": -0.38}}], "lowest_H⁻_at_charge_−1,_from_154_starts": [{"hydrogen_is": "H on metal", "hydrogen": [{"nearest_O_Å": 2.648, "its_metals": "Ga at 1.63 Å (3 O), In at 2.03 Å (4 O)", "Bader_charge_e": -0.46}], "H's_wavenumbers_cm⁻¹": [1680, 900, 718], "film's_change": {"furthest_move": "O by 2.07 Å", "move_over_0.5_Å": "2 O and 1 In", "bonds_broken": "1 Ga–O", "bonds_made": "1 In–O and 1 Zn–O"}, "atoms_within_3.5_Å_xyz": "H 0.00 0.00 0.00; Ga -0.11 0.88 -1.37; In 0.39 0.64 1.88; O 1.69 1.03 -1.76; O -1.55 1.55 1.72; O -1.01 -0.16 -2.61; O -0.90 2.49 -1.01; O 2.14 1.54 1.15; Ga 2.81 0.67 -0.33; O -2.83 -0.15 -0.72; Zn -2.46 1.63 0.11; O 0.70 -1.23 2.59; O -1.34 -2.60 0.55; O 3.01 -1.10 0.12; Ga -2.82 -1.51 0.53", "formation_energy_eV": {"r²SCAN": 0.28, "HSE06": 0.13, "DD-PBE0": -0.35, "HISS": -0.22, "HSE06, relaxed": 0.11}}, {"hydrogen_is": "H on metal", "hydrogen": [{"nearest_O_Å": 2.672, "its_metals": "Ga at 1.63 Å (3 O), In at 2.02 Å (4 O)", "Bader_charge_e": -0.46}], "H's_wavenumbers_cm⁻¹": [1674, 920, 707], "film's_change": {"furthest_move": "O by 2.06 Å", "move_over_0.5_Å": "3 O and 1 In", "bonds_broken": "2 Ga–O", "bonds_made": "1 In–O, 1 Ga–O and 1 Zn–O"}, "atoms_within_3.5_Å_xyz": "H 0.00 0.00 0.00; Ga -0.06 0.91 -1.35; In 0.40 0.64 1.87; O 1.72 1.03 -1.76; O -0.92 -0.19 -2.60; O -1.58 1.53 1.71; O -0.91 2.47 -0.98; O 2.16 1.52 1.14; Ga 2.85 0.66 -0.33; Zn -2.50 1.57 0.09; O 0.68 -1.23 2.61; O -1.35 -2.60 0.54; O -2.91 -0.22 -0.79; O 3.05 -1.10 0.14; Ga -2.86 -1.55 0.51", "formation_energy_eV": {"r²SCAN": 0.33, "HSE06": 0.15, "DD-PBE0": -0.33, "HISS": -0.21, "HSE06, relaxed": 0.13}}], "level_(+1/−1)_with_H⁻_alone_at_−1,_from_the_conduction_edge_eV": {"r²SCAN": 0.47, "HSE06": 0.27, "DD-PBE0": -0.2, "HISS": -0.07, "HSE06, relaxed": 0.25}, "methods_agree_on_its_sign": false, "lowest_hydroxyls_beside_two_trapped_electrons_at_charge_−1,_from_374_starts": [{"hydrogen_is": "a hydroxyl", "hydrogen": [{"nearest_O_Å": 0.984, "next_O_Å": 1.77, "between_those_O_Å": 2.74, "nearest_O's_metals": "Ga at 1.87 Å (4 O), In at 2.13 Å (5 O)", "Bader_charge_e": 0.63}], "trapped_electrons": {"of_the_highest_filled_level": "Ga with 3 O has 22% (and gains 0.64 e), Ga with 3 O has 20% (and gains 0.56 e)", "closest_of_those_metals": "Ga–Ga at 2.44 Å, against 3.21 in the perfect film"}, "H's_wavenumbers_cm⁻¹": [3310, 1050, 837], "film's_change": {"furthest_move": "O by 1.67 Å", "move_over_0.5_Å": "2 O, 1 In and 1 Ga", "bonds_broken": "2 Ga–O", "bonds_made": "1 In–O and 1 Zn–O"}, "atoms_within_3.5_Å_xyz": "H 0.00 0.00 0.00; O 0.57 0.79 -0.11; O -0.88 -1.47 0.43; Ga 0.32 1.93 -1.57; Ga -2.48 -0.51 0.46; In 0.95 1.67 1.80; O -2.46 0.84 -0.79; O 1.10 -0.21 2.58; Ga -0.20 -2.73 -0.70; Zn 0.19 -1.83 2.15; O -0.65 0.86 -2.74; O 1.60 -2.56 -0.45; O -2.34 0.14 2.17; O -1.13 2.53 1.66; Ga 2.81 -1.31 -1.05; Zn -2.06 2.61 0.05", "formation_energy_eV": {"r²SCAN": 0.12, "HSE06": -0.05, "DD-PBE0": -0.49, "HISS": -0.28, "HSE06, relaxed": -0.07}, "notes": ["The film doesn't go back once this form is undone, but in r²SCAN stays 1.07 eV over where it began, which could hide a gain of its own."]}, {"hydrogen_is": "a hydroxyl", "hydrogen": [{"nearest_O_Å": 0.976, "next_O_Å": 1.77, "between_those_O_Å": 2.7, "nearest_O's_metals": "Ga at 1.87 Å (4 O), In at 2.27 Å (4 O)", "Bader_charge_e": 0.61}], "trapped_electrons": {"of_the_highest_filled_level": "Ga with 3 O has 24% (and gains 0.64 e), In with 4 O has 19% (and gains 0.51 e)", "closest_of_those_metals": "Ga–In at 2.60 Å, against 3.55 in the perfect film"}, "H's_wavenumbers_cm⁻¹": [3458, 848, 821], "film's_change": {"furthest_move": "O by 1.16 Å", "move_over_0.5_Å": "1 O and 1 In", "bonds_broken": "1 Ga–O", "bonds_made": "1 Zn–O"}, "atoms_within_3.5_Å_xyz": "H 0.00 0.00 0.00; O 0.64 0.73 -0.06; O -0.79 -1.45 0.63; Ga -2.32 -0.40 0.65; Ga 0.47 2.05 -1.38; O -2.27 0.95 -0.61; Ga -0.01 -2.62 -0.52; In 1.12 1.76 1.91; O -0.48 1.05 -2.62; Zn 0.32 -1.69 2.32; O 1.78 -2.39 -0.26; O 1.16 -0.07 2.84; O -2.13 0.24 2.35; Ga 2.97 -1.09 -0.80; O -0.51 -2.36 -2.24; Zn -1.86 2.72 0.26; O -0.92 2.63 1.86; O 2.24 -0.76 -2.56", "formation_energy_eV": {"r²SCAN": 0.25, "HSE06": 0.01, "DD-PBE0": -0.45, "HISS": -0.26, "HSE06, relaxed": -0.01}}, {"hydrogen_is": "a hydroxyl", "hydrogen": [{"nearest_O_Å": 0.982, "next_O_Å": 1.81, "between_those_O_Å": 2.78, "nearest_O's_metals": "Ga at 1.90 Å (3 O), In at 2.16 Å (5 O)", "Bader_charge_e": 0.62}], "trapped_electrons": {"of_the_highest_filled_level": "Ga with 3 O has 18% (and gains 0.70 e), Ga with 3 O has 15% (and gains 0.52 e)", "closest_of_those_metals": "Ga–Ga at 2.41 Å, against 2.97 in the perfect film"}, "H's_wavenumbers_cm⁻¹": [3369, 1046, 817], "film's_change": {"furthest_move": "O by 2.71 Å", "move_over_0.5_Å": "3 O and 1 In", "bonds_broken": "3 Ga–O", "bonds_made": "2 In–O and 1 Zn–O"}, "atoms_within_3.5_Å_xyz": "H 0.00 0.00 0.00; O 0.49 0.85 -0.08; O -0.93 -1.47 0.48; Ga 0.33 1.86 -1.68; Ga -2.52 -0.51 0.45; In 0.77 1.67 1.89; O -2.37 0.74 -0.94; Ga -0.26 -2.73 -0.65; Zn 0.15 -1.84 2.17; O 1.00 -0.20 2.67; O 1.53 -2.56 -0.36; Zn -1.97 2.52 -0.01; Ga 2.77 -1.33 -0.97; O -2.40 0.18 2.15; O -1.22 2.56 1.70; O 3.45 -0.06 0.12; O 2.03 -0.89 -2.66; O -0.80 -2.44 -2.36", "formation_energy_eV": {"r²SCAN": 0.25, "HSE06": 0.05, "DD-PBE0": -0.41, "HISS": -0.24, "HSE06, relaxed": 0.04}, "notes": ["The film doesn't go back once this form is undone, but in r²SCAN stays 2.49 eV over where it began, which could hide a gain of its own."]}], "that_level_with_the_lower_of_H⁻_and_a_hydroxyl_beside_two_trapped_electrons_eV": {"r²SCAN": 0.4, "HSE06": 0.18, "DD-PBE0": -0.27, "HISS": -0.1, "HSE06, relaxed": 0.16}, "methods_agree_on_that_one's_sign": false, "notes": ["The defect was undone at 54 minima of charge +1, and the film gained under 0.05 eV at each."], "run_times": ["rough r²SCAN relaxations of a search, in our DFT code, 178 runs (174 to 175 atoms): 87 to 3,141 s each on 4 vCPUs (AMD EPYC, Intel Xeon).", "r²SCAN single points at the search's sites, with the search for lower states, in our DFT code, 5 runs (175 atoms): 605 to 3,208 s each on 8 vCPUs (AMD EPYC).", "r²SCAN single points at the search's sites, with the search for lower states, in our DFT code (175 atoms): 11 s on one H100.", "r²SCAN relaxation and single point, in our DFT code, 18 runs (174 to 175 atoms): 168 to 763 s each on 8 vCPUs (AMD EPYC, Intel Xeon).", "single points in HSE06, DD-PBE0, HISS, with the search for lower states, in our DFT code, 10 runs (175 atoms): 40 to 64 s each on one H100.", "HSE06 relaxation and single point, in our DFT code, 5 runs (175 atoms): 23 to 28 s each on one H100.", "single points in HSE06, DD-PBE0, HISS, with the search for lower states, in our DFT code, 17 runs (174 to 175 atoms): 655 to 2,293 s each on 16 vCPUs (AMD EPYC, Intel Xeon).", "HSE06 relaxation and single point, in our DFT code, 11 runs (174 to 175 atoms): 410 to 774 s each on 16 vCPUs (AMD EPYC, Intel Xeon).", "single points in r²SCAN, HSE06, DD-PBE0, HISS, with the search for lower states, in our DFT code (174 atoms): 3,505 s on 32 vCPUs (Intel Xeon).", "single points in HSE06, with the search for lower states, in our DFT code (174 atoms): 40 s on one H100.", "the whole cell's rough r²SCAN force constants, by finite differences, in our DFT code, 15 runs (175 atoms): 137 to 189 s each on one H100.", "the whole cell's rough r²SCAN force constants, by finite differences, in our DFT code, 4 runs (175 atoms): 7,224 to 16,149 s each on 4 vCPUs (AMD EPYC, Intel Xeon).", "r²SCAN saddle search and single point, in our DFT code, 11 runs (175 atoms): 187 to 766 s each on 8 vCPUs (AMD EPYC, Intel Xeon).", "HSE06 saddle search and single point, in our DFT code, 6 runs (175 atoms): 671 to 1,451 s each on 16 vCPUs (AMD EPYC, Intel Xeon).", "HSE06 saddle search and single point, in our DFT code, 5 runs (175 atoms): 27 to 81 s each on one H100.", "the molecule H₂ in each method, in our DFT code (2 atoms): 68 s on one H200.", "r²SCAN force constants by finite differences, in our DFT code, 13 runs (175 atoms): 299 to 1,432 s each on 8 vCPUs (AMD EPYC, Intel Xeon)."]}